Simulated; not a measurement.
{"formula": "Tl2In3At5", "space_group": "C2/m", "property": "electric field gradients and quadrupole couplings", "method": {"name": "r²SCAN+rVV10", "program": "dft", "known_error": "In our tests on 74 crystals, 83 quadrupole couplings of various elements lay typically 10% from the measured ones, and within 25% four times in five, though small ones can be far off."}, "notes": ["The gradients are for atoms at rest. Vzz is the tensor's principal value of largest size. A coupling is the size of eQVzz/h, for the isotope's tabulated quadrupole moment Q (Stone, IAEA, INDC(NDS)-0833, 2021). A site's number counts its element's sites in the structure's order.", "Spin–orbit coupling is left out, which can move the gradients at and beside Tl, In and At. In our tests it moved some heavy elements' by next to nothing, and Bi's in Bi₂Se₃ by over half.", "The remaining notes are on the crystal's structure and ground state.", "Nearly all the compounds of At from which the hull is built are copies of like elements' compounds, so a missing competing phase is likelier than usual.", "Spin–orbit coupling, left out unless a result names it, is strong in At. In our r²SCAN tests it raised four astatides' formation energies by 0.2 eV per At atom, lowered KAtF₄'s by as much, and narrowed the astatides' gaps by up to 0.9 eV.", "The ground state's two gaps alone don't show whether spin–orbit coupling has inverted the bands.", "Without spin–orbit coupling, a narrow gap in r²SCAN+rVV10 of a compound of Sb, Te, Hg or Tl can be too wide as well as too narrow.", "With spin–orbit coupling a gap in r²SCAN+rVV10 is usually too narrow, unless the bands are inverted, so it needn't be nearer the real one than the gap without."], "values": {"sites": {"Tl": {"Vzz_1e21_V_per_m2": -0.43, "asymmetry": 0.54}, "In1": {"Vzz_1e21_V_per_m2": 0.45, "asymmetry": 0.14, "Vzz_axis": "at 17° to its shortest bond (to At)", "isotope": "115In", "quadrupole_coupling_size_MHz": 8.46, "highest_NQR_line_MHz": 1.41}, "In2": {"Vzz_1e21_V_per_m2": -0.06, "asymmetry": 0.79, "Vzz_axis": "along b", "isotope": "115In", "quadrupole_coupling_size_MHz": 1.12, "highest_NQR_line_MHz": 0.177}, "At1": {"Vzz_1e21_V_per_m2": 8.08, "asymmetry": 0.25}, "At2": {"Vzz_1e21_V_per_m2": 0.48, "asymmetry": 0.09}, "At3": {"Vzz_1e21_V_per_m2": -4.28, "asymmetry": 0.36}}}, "structure": {"cell": {"a": 16.444, "b": 4.959, "c": 12.122, "beta": 119.44}, "sites": [["Tl", "4i", 0.3986, 0, 0.6014], ["In", "2a", 0, 0, 0], ["In", "4i", 0.1967, 0, 0.7996], ["At", "2c", 0, 0, 0.5], ["At", "4i", 0.2012, 0, 0.2966], ["At", "4i", 0.3994, 0, 0.0974]], "relaxed_in": "r²SCAN+rVV10", "starting_structure": "a guess, made by putting other elements into another crystal's structure, with its cell estimated from like compounds, by learned potentials and a fit to DFT's volumes"}, "ground_state": {"method": "r²SCAN+rVV10", "program": "dft", "energy_above_hull_meV_per_atom": 38, "magnetic_order": "none"}, "notes_on_the_results": {"notes": ["By Löwdin's projections, In1's p orbital along the axis of Vzz holds 0.35 electrons, and the two across it 0.36 each on average; In2's p orbital along the axis of Vzz holds 0.36 electrons, and the two across it 0.36 each on average. These counts move charge from anions to cations, so they compare only between sites with like neighbours, and to about 0.03 electron. In our tests an imbalance of under 0.2 electron followed the gradient poorly.", "We haven't compared a gradient at Tl, At1, At2 and At3 with measurement, so the known error doesn't cover it."]}, "run_times": {"this_property": ["r²SCAN+rVV10 single point with electric field gradients (10 atoms, 108 k-points): 17 s on 16 vCPUs (Intel Xeon).", "r²SCAN+rVV10 single point (10 atoms, 108 k-points): 32 s on 16 vCPUs (Intel Xeon).", "Together these used 13 vCPU-minutes."]}}